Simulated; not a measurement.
{"formula": "CuZn2InS4", "space_group": "I-42m", "property": "lattice thermal conductivity", "of": {"temperature_K": 600}, "method": {"name": "the phonons' Boltzmann equation with three-phonon, four-phonon and isotope scattering, and wave-like tunnelling between branches, on forces from r²SCAN", "program": "The DFT code, phono3py 4.13 and FourPhonon 1.3, with our own scripts for the force constants", "known_error": "In our test of r²SCAN near 300 K on 44 crystals that are bonded in three dimensions, it lay typically 13% above single crystals' measured values and 50% above polycrystals', and one in ten was off by a factor of 2."}, "notes": ["The crystal is taken as perfectly ordered, and any mixing of its elements on one kind of site, as in a solid solution, would usually lower the conductivity, and greatly if their masses differ widely.", "The conductivity is a mean over directions, for the perfect lattice as it is at 0 K, whether or not that survives to this temperature.", "The force constants were fitted to the forces in 140 randomly displaced supercells, with Born charges found by perturbation theory with r²SCAN.", "The strongest bonds set the cubic forces' share, which says little of a loosely held atom.", "The carriers' medians are weighted by the heat that each mode carries, and that of the free path needn't be the product of the other two. These medians follow whichever modes still carry the heat, so more scattering can raise them.", "Branches are counted from the lowest at each wavevector.", "The phonons' mesh has 1,210 wavevectors, and a listed mode's share of the heat is that of all its equivalent wavevectors together. The modes nearest Γ also stand for the longer waves that the mesh misses, so their shares, and those of the lowest frequencies, depend on the mesh. The four-phonon rates are sampled at random, so the lifetime and share of a mode that is scattered mostly that way can be far off.", "Tunnelling between branches is in the conductivity, and is left out of the shares of the heat and of the medians. Tunnelling isn't calculated again for any figure in grains, with one isotope or without four-phonon scattering.", "The grains' walls are taken to scatter every phonon.", "Wavevectors q are in the reciprocal axes of the conventional cell.", "The remaining notes are on the crystal's structure and ground state.", "r²SCAN puts Cu's and Ag's filled d levels too high, so such a compound's gap is typically 0.6 to 1.1 eV too narrow, and can close."], "values": {"conductivity_W_per_m_K": 5.6, "conductivity_by_axis_W_per_m_K": {"a": 5.6, "b": 5.6, "c": 5.6}, "isotopically_pure_conductivity_W_per_m_K": 5.6, "conductivity_in_100_nm_grains_W_per_m_K": 3.0, "lattice_thermal_diffusivity_mm2_per_s": 2.8, "isochoric_heat_capacity_MJ_per_m3_K": 1.98, "heat_carriers": {"median_free_path_nm": 88, "median_speed_km_per_s": 2.6, "median_lifetime_ps": 34, "percent_of_heat_capacity_that_carries_half_the_heat": 0.63}, "frequency_below_which_heat_is_carried_cm-1": {"50%": 42, "90%": 79}, "percent_of_heat_by_frequency_cm-1": {"0 to 20": 14, "20 to 40": 32, "40 to 60": 34, "60 to 80": 10, "80 to 100": 4, "100 to 120": 3, "over 120": 4}, "percent_of_heat_by_branch": {"1": 37, "2": 30, "3": 22, "4": 1, "5": 1, "6": 1, "7 to 24": 8}, "modes_that_carry_the_most_heat": [{"branch": 3, "at": "q = (1/11, 0, 0)", "equivalent_wavevectors": 4, "frequency_cm-1": 26, "speed_km_per_s": 4.7, "lifetime_ps": 88, "percent_of_heat": 5.3}, {"branch": 3, "at": "q = (1/11, 0, 1/5)", "equivalent_wavevectors": 8, "frequency_cm-1": 43, "speed_km_per_s": 5.0, "lifetime_ps": 36, "percent_of_heat": 4.5}, {"branch": 1, "at": "q = (1/11, 0, 0)", "equivalent_wavevectors": 4, "frequency_cm-1": 16, "speed_km_per_s": 2.9, "lifetime_ps": 160, "percent_of_heat": 3.6}, {"branch": 3, "at": "q = (0, 0, 1/5)", "equivalent_wavevectors": 2, "frequency_cm-1": 30, "speed_km_per_s": 4.8, "lifetime_ps": 79, "percent_of_heat": 2.8}, {"branch": 2, "at": "q = (1/11, 0, 0)", "equivalent_wavevectors": 4, "frequency_cm-1": 17, "speed_km_per_s": 2.9, "lifetime_ps": 120, "percent_of_heat": 2.8}, {"branch": 1, "at": "q = (1/11, 0, 1/5)", "equivalent_wavevectors": 8, "frequency_cm-1": 17, "speed_km_per_s": 2.0, "lifetime_ps": 130, "percent_of_heat": 2.6}, {"branch": 3, "at": "q = (1/11, 1/11, 0)", "equivalent_wavevectors": 4, "frequency_cm-1": 40, "speed_km_per_s": 4.9, "lifetime_ps": 41, "percent_of_heat": 2.4}, {"branch": 2, "at": "q = (1/11, 1/11, 1/5)", "equivalent_wavevectors": 8, "frequency_cm-1": 23, "speed_km_per_s": 2.3, "lifetime_ps": 89, "percent_of_heat": 2.1}], "heat_capacity_weighted_anharmonic_linewidth_percent_of_frequency": 3.8, "that_linewidth_without_four_phonon_scattering_percent": 2.5, "cubic_forces_at_classical_thermal_displacements_percent_of_harmonic": 29, "four_phonon_percent_of_heat_carrying_phonons_scattering": 29, "tunnelling_percent_of_conductivity": 4}, "structure": {"cell": {"a": 5.454, "c": 10.958}, "sites": [["Cu", "2a", 0, 0, 0], ["Zn", "4d", 0, 0.5, 0.25], ["In", "2b", 0, 0, 0.5], ["S", "8i", 0.2362, 0.2362, 0.1286]], "relaxed_in": "r²SCAN", "starting_structure": "a calculated one from the Materials Project"}, "ground_state": {"method": "r²SCAN", "program": "dft", "energy_above_hull_meV_per_atom": 5, "magnetic_order": "none"}, "notes_on_the_results": {"notes": ["The conductivity would be 43% higher without four-phonon scattering, and unchanged in the relaxation-time approximation.", "Our own correction for the longest sound waves, which phono3py's mesh samples poorly, gives 14% of the conductivity.", "A separate calculation of its harmonic spectrum, by frozen waves, found no imaginary mode at its own wavevectors."]}, "run_times": {"this_property": ["Drawing of randomly displaced supercells: 1 s on 4 vCPUs (AMD EPYC).", "r²SCAN single point, 70 runs: from 6 s (40 atoms, 9 k-points) to 15 s (32 atoms, 18 k-points) on 16 vCPUs (AMD EPYC), summing to 11 min.", "r²SCAN single point, 74 runs: from 8 s (24 atoms, 9 k-points) to 26 s (32 atoms, 12 k-points) on 4 vCPUs (AMD EPYC), summing to 19 min.", "r²SCAN DFPT permittivity and Born charges with their ground state (8 atoms, 147 k-points, 147-point k-mesh for the density and further k-points of its own for the field's response): 15 s on 16 vCPUs (AMD EPYC).", "phono3py and FourPhonon, phonon Boltzmann transport with three-phonon scattering and randomly sampled four-phonon processes, after a fit of force constants to given forces (8 atoms, 1,210 three-phonon q-points): 2.6 min on 16 vCPUs (AMD EPYC).", "Together these used 4.9 vCPU-hours."]}}